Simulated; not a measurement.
{"formula": "Hg3(AsO4)Br", "space_group": "P2_13", "property": "relaxed structure and formation energy", "method": {"name": "r²SCAN", "program": "dft", "known_error": "On oxides and halides in our tests, it missed measured formation enthalpies by 0.07 eV per atom and volumes by 1% on average. Its competing phases and elements may have used any of our builds. Put on one zero, their energies agreed within 0.13 meV per atom in nine of ten, but about one magnetic run in fifty ended in another state."}, "notes": ["A learned potential took the relaxation's first steps, and DFT finished it. No distortion of lower symmetry was looked for, except any that an order of spins or orbitals brings, so the crystal may be unstable against one.", "The values with spin–orbit coupling rest on a further run, with no atom moved. All the others leave it out.", "The hull is built from a list of measured and predicted phases of these elements, in the same method. Most of those were relaxed by a learned potential and then loosely by DFT, which in a few left the potential's cell as it was.", "A label such as O1 counts that element's sites, in the structure's order.", "Our list of phases has no other structure of this formula, so none was compared.", "The gap in r²SCAN is typically 20 to 30% too narrow, by our tests."], "values": {"formation_energy_eV_per_atom": -0.817, "energy_above_hull_meV_per_atom": 0, "cohesive_energy_eV_per_atom": 2.7, "band_gap_eV": 2.34, "gap_is_direct": false, "least_direct_gap_eV": 2.41, "density_g_per_cm3": 8.79, "volume_Å3_per_atom": 17.23, "magnetic_order": "none", "formation_energy_with_spin_orbit_eV_per_atom": -0.814, "band_gap_with_spin_orbit_eV": 2.28, "least_direct_gap_with_spin_orbit_eV": 2.34, "dimensions_of_bonding": 3, "is_polar": false, "nearest_neighbours_Å": {"As–O": 1.68, "Hg–O": 2.24, "Hg–Br": 2.97}, "neighbours": {"Hg": "3 O (1 at 2.24, 1 at 2.39 and 1 at 2.67 Å), 2 Hg at 2.72 Å and 2 Br at 2.97 and 3.55 Å [2 more O at 3.22 to 3.64 Å]", "As": "4 O (1 at 1.68 and 3 at 1.71 Å) [AsO₄ tetrahedron]", "O1": "1 As at 1.68 Å and 3 Hg at 2.67 Å", "O2": "1 As at 1.71 Å and 2 Hg at 2.24 and 2.39 Å", "Br": "6 Hg (3 at 2.97 and 3 at 3.55 Å)"}, "shortest_distances_of_other_pairs_Å": {"Hg–As": 3.37}, "lowest_mixture_of_other_formulas": [{"formula": "Hg3(AsO4)2", "space_group": "P2_1/c", "share_of_atoms": 0.481, "formation_energy_eV_per_atom": -0.946, "structure_is_from": "the Materials Project"}, {"formula": "Hg3AsO4", "space_group": "P2_1/c", "share_of_atoms": 0.296, "formation_energy_eV_per_atom": -0.821, "structure_is_from": "the Materials Project"}, {"formula": "HgBr", "space_group": "I4/mmm", "share_of_atoms": 0.222, "formation_energy_eV_per_atom": -0.517, "structure_is_from": "the Materials Project"}], "energy_above_that_mixture_meV_per_atom": -4}, "measured": ["Measured at an unlisted temperature: a = 8.461 Å (Weil, Zeitschrift für Naturforschung B 56, 753, 2001; COD 9012370). The relaxed volume is 2.4% larger. In the measured cell, the relaxed fractional coordinates put every atom within 0.07 Å of its measured place.", "Measured: volume 16.83 Å³/atom (diffraction)."], "structure": {"cell": {"a": 8.528}, "sites": [["Hg", "12b", 0.058, 0.3984, 0.3573], ["As", "4a", 0.4826, 0.4826, 0.4826], ["O", "4a", 0.3689, 0.3689, 0.3689], ["O", "12b", 0.1034, 0.125, 0.3981], ["Br", "4a", 0.7393, 0.7393, 0.7393]], "relaxed_in": "r²SCAN", "before_relaxation": {"source": "a measured one from the Crystallography Open Database", "space_group": "P2_13", "cell": {"a": 8.461}, "sites": [["Hg", "12b", 0.0577, 0.3973, 0.3598], ["As", "4a", 0.4851, 0.4851, 0.4851], ["O", "4a", 0.3734, 0.3734, 0.3734], ["O", "12b", 0.1037, 0.1207, 0.394], ["Br", "4a", 0.7419, 0.7419, 0.7419]]}}, "notes_on_the_results": {"notes": ["Through its 3 O and 2 Br, Hg shares edges with 2 Hg, and corners with 10 Hg (Hg–Br–Hg 48 to 143°) and 3 As. Through its 4 O, As shares corners with 9 Hg.", "The formation energy is relative to solid Hg, black As (not its usual form), O₂ molecules and solid Br₂.", "The relaxed crystal is itself among the listed phases, one from the Materials Project, and the Materials Project or the COD lists a sample in its space group.", "No moments survive from a start with parallel spins.", "The band gap is indirect, from a point near k = (0.33, 0, 0) to a point near k = (0.3, 0.3, 0.3). The least direct gap lies at a point near k = (0.3, 0.23, 0.27). Here k is in the reciprocal axes of the conventional cell."]}, "run_times": {"relaxation_and_ground_state": ["The learned potential PET-MAD, first guess at the structure, which DFT may not use (36 atoms): 15 s on 4 vCPUs (AMD EPYC).", "r²SCAN single point, 3 runs (36 atoms): from 26 s (3×3×3 k-mesh) to 45 s (3×3×3 k-mesh, spin-polarised) on 4 vCPUs (AMD EPYC), summing to 1.9 min.", "r²SCAN relaxation (36 atoms, 3×3×3 k-mesh, 8 steps): 20 s on 16 vCPUs (AMD EPYC).", "r²SCAN single point with band energies, 3 runs (36 atoms, 3×3×3 k-mesh): from 28 s (bands at 27 k-points) to 2.0 min (bands at 76 k-points) on 16 vCPUs (AMD EPYC), summing to 2.9 min.", "r²SCAN+SOC single point with band energies, 2 runs (36 atoms, 3×3×3 k-mesh, bands at 12 k-points): 58 to 60 s each on 16 vCPUs (AMD EPYC).", "Together these used 92 vCPU-minutes."]}}